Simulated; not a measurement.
{"formula": "GdAgGe", "space_group": "P-62m", "property": "relaxed structure and ground state", "method": {"name": "revPBE", "program": "dft", "in_general": "The crystal is relaxed with density functional theory in a plane-wave PAW code, using revPBE, a GGA functional, with spin. DFT starts from a learned potential's guess (PET-MAD or PET-OMat) where that lies near the starting structure, and from the starting structure too where the guess goes far. A few collinear magnetic orders are tried wherever a moment survives, and the relaxation keeps the starting symmetry unless such an order lowers it. All this is at 0 K, for perfectly ordered crystals, without zero-point energy, spin–orbit coupling, a Hubbard U or long-range dispersion forces."}, "values": {"volume_Å3_per_atom": 21.99, "density_g_per_cm3": 8.5, "formation_energy_eV_per_atom": -0.634, "band_gap_eV": 0.0, "magnetic_order": "antiferromagnetic", "net_spin_moment_μB_per_formula_unit": 0.0, "largest_atomic_spin_moment_μB": 6.98}, "structure": {"cell": {"a": 7.295, "c": 4.294}, "sites": [["Gd", "3f", 0.4155, 0, 0], ["Ag", "3g", 0.7496, 0, 0.5], ["Ge", "1a", 0, 0, 0], ["Ge", "2d", "1/3", "2/3", 0.5]], "relaxed_in": "revPBE", "starting_structure": "a measured one from the Crystallography Open Database", "before_relaxation": {"space_group": "P-62m", "cell": {"a": 7.165, "c": 4.234}, "sites": [["Gd", "3f", 0.4167, 0, 0], ["Ag", "3g", 0.7513, 0, 0.5], ["Ge", "1a", 0, 0, 0], ["Ge", "2d", "1/3", "2/3", 0.5]]}}, "measured": ["Measured at an unlisted temperature: a = 7.165 Å and c = 4.234 Å (Gibson et al., Journal of Alloys and Compounds, 1996; COD 1509361). The relaxed volume is 5.1% larger. In the measured cell, the relaxed fractional coordinates put every atom within 0.02 Å of its measured place."], "notes_on_the_results": {"notes": ["Relaxed GdAgGe: space group P-62m, 9 atoms in the primitive cell, 21.99 Å³ per atom, 8.50 g/cm³", "Neighbours: Gd has 5 Ge (1 at 3.03 and 4 at 3.07 Å), 6 Ag (2 at 3.25 and 4 at 3.41 Å) and 4 Gd at 3.80 Å. Ag has 4 Ge (2 at 2.78 and 2 at 2.82 Å), 2 Ag at 3.16 Å and 6 Gd (2 at 3.25 and 4 at 3.41 Å). Ge1 has 6 Ag at 2.82 Å and 3 Gd at 3.03 Å. Ge2 has 3 Ag at 2.78 Å and 6 Gd at 3.07 Å.", "Formation energy: −0.634 eV per atom, from ferromagnetic hcp Gd (space group P6_3/mmc), fcc Ag (space group Fm-3m) and Ge (space group Fd-3m).", "Magnetism: undecided, since the lowest states are too close to rank with confidence. One has a net moment of 7.0 μB per formula unit, and the results here are for another, which is antiferromagnetic, with no net moment. Spins are opposed in 1/3 of the Gd–Gd pairs at 3.80 Å and in none at 4.29 Å. The spins form (100) layers 1.1 to 2.6 Å apart, three up and three down. The moments within atomic spheres, whose radii are about 0.4 of each atom's shortest bond and so grow with it, are Gd ±6.98; Ge2 ±0.04 and ±0.01 μB.", "This is the lowest state found from eight collinear starts. On the structure relaxed from parallel spins, rougher runs with fewer k-points give the states these energies in meV per Gd, by the share of Gd–Gd pairs that are opposed: this order (1/3 at 3.80 Å, none at 4.29 Å and 2/3 at 5.25 Å), −1.6; parallel, 0; 2/3 at 3.80 Å, none at 4.29 Å and 2/3 at 5.25 Å, +1.5; 2/3 at 3.80 Å, none at 4.29 Å and none at 5.25 Å, +2.1. With the full k-points, and relaxed only where that promised a gain, this state lies 1.9 meV per Gd below parallel spins. Relaxing this order promised next to no gain, so its structure is the one to which the parallel start relaxed. The list leaves out further states, from +3.9 up.", "Band gap (revPBE): none, as the valence and conduction bands overlap, by at least 0.19 eV. The density of states at the Fermi level, averaged over about 0.1 eV, is 0.11 per eV per atom."]}, "run_times": {"this_calculation": ["revPBE single point, 8 runs (spin-polarised): from 10 s (9 atoms, 96 k-points) to 46 s (18 atoms, 100 k-points, light settings) on 4 vCPUs (AMD EPYC), summing to 3.0 min.", "revPBE single point, 5 runs (18 atoms, spin-polarised): from 19 s (144 k-points, light settings) to 82 s (288 k-points) on 16 vCPUs (AMD EPYC), summing to 3.1 min.", "revPBE relaxation (9 atoms, 225 k-points, spin-polarised, 5 steps): 26 s on 4 vCPUs (AMD EPYC).", "revPBE single point with band energies, 3 runs (18 atoms, 288 k-points, spin-polarised): from 55 s (bands at 30 k-points) to 2.4 min (bands at 178 k-points) on 16 vCPUs (AMD EPYC), summing to 4.4 min.", "Together these used 2.2 vCPU-hours."]}}